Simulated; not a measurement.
{"formula": "BaAgCdCl6", "space_group": "C2", "property": "band gap", "method": {"name": "HSE06, without phonons or spin–orbit coupling", "program": "dft", "known_error": "We have no test on such magnets, and in our tests on 44 magnetic insulators of 3d metals HSE06 missed the measured gap by 0.7 eV on average."}, "notes": ["Whether the gap is direct is judged in the zone of the magnetic cell, which is twice as large as the crystal's primitive cell and folds its bands.", "The remaining notes are on the crystal's structure and ground state.", "r²SCAN+rVV10 can choose the wrong magnetic order, or give one to a crystal that really has none."], "caution": "The crystal's structure or ground state is in some doubt; see the notes after the results.", "structure": {"cell": {"a": 7.073, "b": 11.049, "c": 6.62, "beta": 94.91}, "sites": [["Ag", "2a", 0, 0, 0], ["Ba", "2b", 0, 0.6789, 0.5], ["Cd", "2a", 0, 0.3493, 0], ["Cl", "4c", 0.1246, 0.1623, 0.2292], ["Cl", "4c", 0.1846, 0.4819, 0.26], ["Cl", "4c", 0.1869, 0.8468, 0.2015]], "relaxed_in": "r²SCAN+rVV10", "starting_structure": "a calculated one from the Alexandria database"}, "values": {"band_gap_eV": 1.59, "gap_type": "indirect", "least_direct_gap_eV": 1.7, "sizes_of_the_largest_moments_within_atomic_spheres_μB": {"Ag": 0.43, "Cl": 0.12}}, "ground_state": {"method": "r²SCAN+rVV10", "program": "dft", "energy_above_hull_meV_per_atom": 66, "band_gap_eV": 0.62, "magnetic_order": "antiferromagnetic", "kind_of_order_is_decided_in_this_method": false}, "notes_on_the_results": {"notes": ["The remaining notes are on the crystal's structure and ground state.", "The magnetic order is undecided, since the lowest states are too close to rank with confidence.", "The gap depends on the order: in r²SCAN+rVV10 and on the same k-points, another state, with a net moment of 1.0 μB per formula unit, has a gap that is 0.09 eV narrower."]}, "run_times": {"this_property": ["HSE06 single point with band energies (18 atoms, 18 k-points, bands at 7 k-points, spin-polarised): 1.8 min on 16 vCPUs (Intel Xeon)."]}}